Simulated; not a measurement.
{"formula": "Sr2HgF6", "space_group": "Immm", "property": "orbital make-up of the electronic states", "method": {"name": "r²SCAN, with Löwdin's projections of the states", "program": "our DFT code", "known_error": "In our tests on 61 crystals, our DFT code and VASP agreed within 0.05 eV on a centre and 1 point on a share nine times in ten, but another choice of orbitals often changes a share by 10 to 60% of itself, and typically moves a centre by 0.1 eV, or by 0.3 for an early metal's d and 0.7 for a metal's p."}, "notes": ["Our DFT code projects the states on free atoms' orbitals, made orthogonal by Löwdin's method, and our own script averages over energy, so counts and shares are approximate.", "A shell's centre is the mean energy of the middle 80% of its filled states, over all its element's atoms, and its marks are the means around their 10% and 90% points. Its count includes its share of the bonds, so a formally empty shell has one too.", "What a shell has below the lowest energy that is counted, as in the 2s bands of N, O and F, is left out, so its count can be short.", "Energies are from the valence-band top, and states are counted down to −12 eV, or −17 for Hg 5d. A shell may have gaps between its marks, so its centre is a mean and needn't be a level. Weight in a distant band can pull a mark far out, and the centre too.", "The shares of the highest filled and the lowest empty state are means over any states that are degenerate with them. Those within 0.3 eV can differ, since a flatter band nearby can outweigh that state.", "The empty d shell of Sr is projected on for the shares, and not for the counts.", "The d shell of Sr is wide enough to take in part of the neighbours' states, so its weight in the filled states can be too high.", "These states are calculated without spin–orbit coupling, which would split Hg 5d.", "The remaining notes are on the crystal's structure and ground state.", "The gap of a halide in r²SCAN is typically 25 to 35% too narrow, by our tests.", "With spin–orbit coupling a gap in r²SCAN is usually too narrow, so it needn't be nearer the real one than the gap without."], "caution": "Some of these results are doubtful; see the notes after them.", "values": {"filled_shells": {"Hg 5d": {"electrons_per_atom": 10.0, "centre_eV": -3.25, "lower_mark_eV": -4.1, "upper_mark_eV": -0.6}, "F 2p": {"electrons_per_atom": 5.8, "centre_eV": -1.58, "lower_mark_eV": -3.2, "upper_mark_eV": -0.6}}, "shares_within_0.3_eV_of_the_valence_band_top_percent": {"F 2p": 75, "Hg 5d": 23, "Sr 4d": 1, "the rest": 1}, "shares_within_0.3_eV_of_the_conduction_band_bottom_percent": {"F 2p": 17, "Sr 4d": 1, "the rest": 83}, "shares_of_the_highest_filled_state_percent": {"F 2p": 73, "Hg 5d": 27}, "shares_of_the_lowest_empty_state_percent": {"F 2p": 14, "the rest": 86}}, "structure": {"cell": {"a": 4.045, "b": 5.708, "c": 12.101}, "sites": [["Sr", "4i", 0, 0, 0.3347], ["Hg", "2a", 0, 0, 0], ["F", "4h", 0, 0.2587, 0.5], ["F", "8l", 0, 0.2456, 0.1634]], "relaxed_in": "r²SCAN", "starting_structure": "a calculated one from the Alexandria database"}, "ground_state": {"method": "r²SCAN", "program": "our DFT code", "energy_above_hull_meV_per_atom": 7, "magnetic_order": "none"}, "notes_on_the_results": {"notes": ["The rest of the states lies in shells that aren't named, such as most elements' outer s, or in no orbital, as between the atoms. At the conduction-band bottom it is so large that the named shells are a poor description. Most metals' empty p shells aren't projected on, so their neighbours' counts and shares take in part of that weight."]}, "run_times": {"this_property": ["Our DFT code, r²SCAN single point with density of states, 2 runs (9 atoms, 7×7×7 k-mesh, 15×15×15 k-mesh for the density of states): 15 to 22 s each on 16 vCPUs.", "Of these, the runs added for the analysis of the shells (methods run: r²SCAN) used 5.9 vCPU-minutes.", "Of these, the runs added for the analysis of the band edges (methods run: r²SCAN) used 4.0 vCPU-minutes.", "A calculation may also rest on runs that weren't added for it."]}}